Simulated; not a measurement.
{"material": "amorphous B₆₆Si₁₆H₉N₉ at 2.393 g/cm³", "family": "covalent amorphous films", "design": {"base": "B", "second": "Si", "second_percent": 16, "third": "N", "third_percent": 9, "fourth": "H", "fourth_percent": 9, "packing": 97}, "nominal_atomic_percent": {"B": 66.0, "H": 9.0, "N": 9.0, "Si": 16.0}, "method": "One cell of this glass, which learned potentials quenched from the melt and DFT then relaxed. One cell's values scatter about the glass's. Springs hindered gas molecules from forming while it was hot, and where there is Si they also hinder any O from bonding to C or H. The density is an input. So fast a quench leaves far more dangling bonds than a real film has, and the composition may really crystallise or unmix. VASP then calculated the cells in r²SCAN+rVV10 at one k-point, without spin. A cell counts as relaxed if no force is over 0.15 eV/Å. A learned potential proposes how the ions follow a strain or a field, and directions in which it slides are pinned. That can leave one cell's modulus a fifth too high. The moduli are Voigt's averages, an upper bound. Neighbours are counted within 0.4 Å of the sum of their covalent radii but not across four-membered rings, and their means are over the atoms other than hydrogen. The mean bond length averages each kind of bond's median, and leaves out bonds to hydrogen. The formation energy is from the elements' crystals and molecules, whose runs had their own cutoff and k-meshes, with no correction. The electrons' responses are plain r²SCAN's. The spectrum is of independent electrons on a finer mesh, with the empty bands raised by HSE06's shift. The index is at 633 nm, from ε∞ in a finite field, with that spectrum's dispersion. A defect's absorption can pull a cell's index below √ε∞.", "check_against_measurements": {"summary": "Against measurements on deposited films, at their measured densities, this method's mean error, and its root-mean-square error in a change, were: Young's modulus 15% high and 31% (9 cases, and 4 with no value); index 31% high and 76% (10 cases, and 7 with no value); dielectric constant κ 4% low and 23% (13 cases, and 1 with no value). Over amorphous materials of all sorts, they were 1% high and 2% for 50 bond lengths, and 1% high and 13% for 53 coordination numbers. The index did no better than predicting no change. No formation energy or thermal conductivity was compared.", "properties": {"Young's modulus": {"bar": "missed, with an error in a change of 31%, against a bar of 22% and 143% for predicting no change", "least_change_taken_as_resolved": "37%"}, "dielectric constant κ": {"bar": "missed, with an error in a change of 23%, against a bar of 15% and 40% for predicting no change", "least_change_taken_as_resolved": "27%"}, "mean bond length": {"bar": "missed, with an error in a change of 2.7% among films, against a bar of 2% and 22% for predicting no change", "least_change_taken_as_resolved": "4%"}, "mean coordination number": {"bar": "missed, with an error in a change of 13% (15% among films), against a bar of 10% and 69% for predicting no change", "least_change_taken_as_resolved": "17%"}}, "failed": {"refractive index": "an error in a change of 76%, against a bar of 3.5% and 18% for predicting no change"}}, "atoms_in_the_cell": {"B": 72, "H": 10, "N": 10, "Si": 18}, "density_g_per_cm3": 2.393, "youngs_modulus_gpa": 218.02, "mean_coordination": 5.24, "mean_bond_length_angstrom": 1.821, "formation_energy_ev_per_atom": 0.039, "pressure_gpa": 4.624, "bulk_modulus_gpa": 133.531, "shear_modulus_gpa": 88.779, "electronic_dielectric_constant": 10.609, "hse06_gap_between_levels_at_gamma_ev": 1.073, "failures": [], "structure_from_the_learned_potential": {"cubic_cell_side_angstrom": 9.984, "positions_angstrom": {"B": [[5.867, 4.857, 7.037], [7.85, 5.867, 9.482], [4.653, 7.489, 7.063], [0.125, 1.631, 3.367], [4.339, 3.011, 3.537], [8.732, 4.525, 9.057], [2.422, 4.916, 1.727], [2.836, 4.74, 0.059], [7.559, 4.186, 0.116], [8.823, 0.76, 4.046], [6.528, 8.382, 9.658], [9.639, 1.858, 5.077], [1.79, 1.203, 3.27], [6.708, 9.663, 1.034], [9.221, 0.278, 5.628], [7.363, 7.13, 0.596], [4.066, 2.086, 0.524], [9.84, 8.325, 8.741], [0.451, 9.817, 9.784], [7.271, 5.417, 6.183], [6.513, 1.992, 1.852], [8.096, 4.079, 3.231], [0.401, 9.007, 5.687], [5.628, 5.294, 5.307], [9.074, 7.854, 1.416], [2.342, 3.376, 9.247], [4.786, 2.123, 2.093], [2.054, 9.381, 5.519], [1.949, 9.342, 0.444], [0.527, 7.047, 1.126], [1.631, 8.52, 8.903], [5.138, 9.285, 0.447], [2.133, 6.753, 1.948], [0.834, 5.688, 2.058], [4.911, 0.96, 8.08], [1.658, 1.981, 9.94], [5.783, 3.346, 2.619], [6.641, 4.756, 2.523], [6.517, 6.45, 2.413], [2.509, 0.918, 4.852], [3.199, 6.227, 0.732], [2.818, 0.78, 0.137], [2.372, 9.606, 3.735], [6.674, 6.719, 5.114], [4.434, 0.666, 9.648], [9.108, 7.136, 9.88], [0.346, 9.116, 1.424], [4.951, 6.953, 5.395], [3.306, 3.245, 7.847], [4.432, 5.777, 6.562], [0.587, 9.85, 2.964], [5.436, 0.98, 1.012], [8.992, 8.987, 0.121], [7.506, 7.1, 6.666], [7.014, 5.976, 7.886], [0.928, 0.92, 5.989], [1.086, 8.558, 4.217], [2.073, 7.619, 0.428], [0.919, 4.094, 1.73], [3.242, 4.323, 3.323], [6.082, 7.991, 6.162], [9.443, 9.144, 4.268], [4.021, 3.562, 9.569], [5.245, 6.158, 8.062], [5.214, 4.525, 3.766], [6.243, 7.596, 7.965], [1.293, 2.147, 4.639], [0.815, 6.962, 9.334], [4.12, 2.013, 7.049], [6.62, 5.521, 0.809], [7.454, 3.424, 1.662], [7.285, 3.026, 8.894]], "H": [[4.412, 8.643, 1.134], [9.075, 2.755, 5.615], [1.179, 7.409, 3.967], [8.195, 4.74, 5.882], [7.772, 3.381, 4.141], [3.297, 9.167, 3.137], [2.056, 7.08, 6.701], [5.496, 7.114, 2.32], [4.248, 7.353, 4.493], [8.044, 6.146, 3.737]], "N": [[7.019, 9.378, 2.439], [0.326, 1.4, 9.838], [5.879, 0.851, 4.774], [8.155, 2.063, 8.346], [7.681, 9.622, 9.783], [7.309, 6.874, 3.692], [9.876, 4.042, 8.441], [6.06, 0.377, 7.592], [0.984, 1.439, 7.357], [8.207, 9.881, 6.666]], "Si": [[8.18, 8.288, 3.063], [5.391, 3.252, 8.103], [7.587, 0.465, 8.234], [2.782, 8.324, 7.143], [6.47, 9.847, 6.028], [1.783, 4.09, 4.754], [2.553, 1.283, 8.08], [4.351, 1.74, 5.08], [4.817, 5.524, 9.86], [2.702, 2.572, 2.119], [9.878, 2.281, 8.395], [9.924, 4.846, 3.575], [9.111, 8.237, 6.924], [9.427, 2.897, 2.022], [6.965, 0.859, 3.387], [1.28, 5.19, 8.491], [2.694, 4.826, 6.74], [3.807, 6.165, 2.783]]}}, "structure_relaxed_by_dft": {"cubic_cell_side_angstrom": 9.984, "positions_angstrom": {"B": [[5.865, 4.782, 7.051], [7.886, 5.834, 9.553], [4.659, 7.434, 7.108], [0.135, 1.726, 3.342], [4.369, 3.023, 3.498], [8.544, 4.538, 8.826], [2.36, 4.87, 1.826], [2.747, 4.681, 0.112], [7.577, 4.211, 0.157], [8.864, 0.798, 3.98], [6.551, 8.337, 9.632], [9.654, 1.881, 5.076], [1.784, 1.291, 3.241], [6.701, 9.573, 0.998], [9.22, 0.296, 5.581], [7.441, 7.155, 0.606], [4.061, 1.977, 0.525], [9.843, 8.313, 8.725], [0.452, 9.801, 9.754], [7.27, 5.358, 6.177], [6.487, 1.997, 1.79], [8.077, 4.139, 3.321], [0.418, 9.024, 5.657], [5.63, 5.243, 5.338], [9.071, 7.813, 1.426], [2.331, 3.327, 9.247], [4.812, 2.103, 2.078], [2.071, 9.419, 5.477], [1.946, 9.276, 0.438], [0.529, 7.026, 1.085], [1.641, 8.439, 8.857], [5.148, 9.273, 0.42], [2.218, 6.929, 1.975], [0.888, 5.925, 2.27], [4.858, 0.988, 8.023], [1.653, 1.925, 9.927], [5.807, 3.356, 2.553], [6.629, 4.761, 2.599], [6.448, 6.408, 2.52], [2.534, 0.986, 4.81], [3.187, 6.142, 0.782], [2.807, 0.715, 0.116], [2.396, 9.677, 3.696], [6.669, 6.695, 5.146], [4.413, 0.608, 9.583], [9.119, 7.151, 9.859], [0.231, 9.176, 1.399], [4.956, 6.894, 5.436], [3.271, 3.239, 7.849], [4.439, 5.73, 6.61], [0.563, 9.913, 2.931], [5.499, 0.951, 0.928], [8.981, 8.972, 0.072], [7.534, 7.047, 6.679], [7.034, 5.871, 7.862], [0.94, 0.91, 5.964], [1.133, 8.621, 4.169], [2.072, 7.551, 0.365], [0.68, 4.477, 1.659], [3.263, 4.361, 3.4], [6.086, 7.948, 6.201], [9.467, 9.172, 4.232], [4.02, 3.544, 9.65], [5.269, 6.087, 8.116], [5.219, 4.496, 3.817], [6.264, 7.531, 8.0], [1.303, 2.184, 4.657], [0.797, 6.918, 9.323], [4.11, 2.067, 6.98], [6.645, 5.572, 0.911], [7.427, 3.496, 1.682], [7.304, 3.016, 8.872]], "H": [[4.438, 8.693, 1.198], [9.09, 2.776, 5.626], [1.258, 7.468, 3.965], [8.193, 4.662, 5.91], [7.796, 3.334, 4.158], [3.348, 9.253, 3.117], [2.048, 7.071, 6.566], [5.394, 7.076, 2.402], [4.217, 7.286, 4.535], [8.033, 6.195, 3.761]], "N": [[7.039, 9.358, 2.41], [0.33, 1.363, 9.797], [5.914, 0.838, 4.736], [8.151, 2.042, 8.314], [7.666, 9.6, 9.738], [7.266, 6.911, 3.722], [9.808, 4.038, 8.383], [6.029, 0.4, 7.539], [1.024, 1.413, 7.345], [8.207, 9.841, 6.643]], "Si": [[8.178, 8.281, 3.081], [5.375, 3.201, 8.14], [7.556, 0.457, 8.193], [2.782, 8.29, 7.09], [6.462, 9.809, 6.008], [1.778, 4.111, 4.812], [2.612, 1.29, 8.081], [4.383, 1.73, 5.049], [4.835, 5.451, 9.936], [2.83, 2.596, 2.129], [9.884, 2.27, 8.37], [9.907, 4.973, 3.692], [9.13, 8.218, 6.906], [9.446, 3.095, 2.104], [6.994, 0.832, 3.354], [1.223, 5.138, 8.547], [2.665, 4.864, 6.796], [3.831, 6.22, 2.802]]}}, "run_times": ["melt and quenches on learned NEPs in LAMMPS, and an anneal on PET-MAD-S 1.6, 6 runs (103 to 110 atoms): 5,826 to 7,466 s each on 4 vCPUs (AMD EPYC).", "r²SCAN+rVV10 relaxation in VASP, 6 runs (103 to 110 atoms): 401 to 730 s each on 16 vCPUs (AMD EPYC, Intel Xeon).", "r²SCAN response to a field in VASP, 3 runs (103 to 110 atoms): 508 to 668 s each on 16 vCPUs (Intel Xeon).", "r²SCAN+rVV10 force constants in VASP, with no result: 292 s on 16 vCPUs (Intel Xeon).", "r²SCAN+rVV10 elastic constants in VASP, 6 runs (103 to 110 atoms): 691 to 1,158 s each on 16 vCPUs (AMD EPYC, Intel Xeon).", "HSE06 levels in VASP, 4 runs (103 to 110 atoms): 72 to 106 s each on 16 vCPUs (AMD EPYC).", "r²SCAN optical spectrum in VASP, 4 runs (103 to 110 atoms): 269 to 370 s each on 16 vCPUs (AMD EPYC, Intel Xeon).", "r²SCAN+rVV10 force constants in VASP, 2 runs (103 to 110 atoms): 424 to 528 s each on 16 vCPUs (AMD EPYC, Intel Xeon).", "r²SCAN response to a field in VASP, with no result: 1,570 s on 16 vCPUs (Intel Xeon)."]}